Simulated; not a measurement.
{"formula": "LaTiTaO6", "space_group": "C2", "property": "Seebeck coefficient against doping and temperature", "of": {"carriers": "holes"}, "method": {"name": "Boltzmann equation at a constant relaxation time, on HSE06's bands with spin–orbit coupling, as our own script fitted them to its levels and r²SCAN's", "program": "The DFT code and BoltzTraP2 26.3.1", "known_error": "In our only tests with gaps over 1 eV in r²SCAN, on three oxides and TiCoSb, whose gaps reach 2.2 eV, it fell short of all 14 measured coefficients, typically by a third."}, "notes": ["BoltzTraP2 interpolated the bands from 118 k-points that symmetry leaves distinct, and misses further points near the edges by about 2 meV.", "Each mass is that of one parabolic band with as many holes and the same conductivity or Seebeck coefficient.", "The values without an axis are for grains of all orientations side by side. In so low a symmetry the axes are the conductivity's principal ones, which are found anew at each doping and temperature.", "While one sign of carrier conducts, the coefficient depends on how the relaxation time changes with energy, and not on its length. The second set of values has scattering in proportion to the density of states, which in doped crystals missed measurements by more, nearly always falling short, and sometimes had the wrong sign.", "Doping only moves the Fermi level in the static crystal's bands, which is crude at 10²¹ per cm³. Phonon drag and polarons are left out, and whether the crystal can be so doped or so heated isn't calculated.", "The remaining notes are on the crystal's structure and ground state.", "In a wide-gap oxide of Ti, V, Nb, Ta, Mo or W, the gap in r²SCAN is typically 0 to 15% below the measured edge of absorption, by our tests."], "caution": "Some of these results are doubtful; see the notes after them.", "values": {"net_doping_per_cm3": [1e+18, 1e+19, 1e+20, 1e+21], "seebeck_coefficient_microvolt_per_K": {"300 K": [672, 475, 283, 122], "600 K": [789, 591, 394, 208], "900 K": [845, 647, 449, 256]}, "seebeck_coefficient_with_scattering_by_density_of_states_microvolt_per_K": {"300 K": [564, 367, 178, 35], "600 K": [695, 497, 300, 122], "900 K": [767, 569, 372, 184]}, "seebeck_coefficient_by_axis_microvolt_per_K": {"best conducting": {"300 K": [679, 482, 290, 126], "600 K": [785, 587, 390, 201], "900 K": [837, 638, 440, 246]}, "second": {"300 K": [660, 462, 270, 111], "600 K": [780, 582, 385, 200], "900 K": [835, 637, 439, 284]}, "third": {"300 K": [674, 476, 284, 124], "600 K": [809, 611, 415, 232], "900 K": [873, 675, 477, 246]}}, "conductivity_over_relaxation_time_1e18_per_ohm_m_s": {"300 K": [0.0081, 0.08, 0.76, 5.4], "600 K": [0.0044, 0.044, 0.43, 3.8], "900 K": [0.0032, 0.032, 0.31, 2.9]}, "conductivity_over_relaxation_time_by_axis_1e18_per_ohm_m_s": {"best conducting": {"300 K": [0.013, 0.13, 1.2, 8.9], "600 K": [0.0069, 0.069, 0.68, 6.0], "900 K": [0.0049, 0.049, 0.48, 4.5]}, "second": {"300 K": [0.0068, 0.068, 0.63, 4.0], "600 K": [0.0034, 0.034, 0.33, 2.8], "900 K": [0.0023, 0.023, 0.23, 2.2]}, "third": {"300 K": [0.0048, 0.048, 0.46, 3.2], "600 K": [0.0028, 0.028, 0.28, 2.5], "900 K": [0.0023, 0.023, 0.23, 2.1]}}, "fermi_level_below_the_valence_band_top_eV": {"300 K": [-0.13, -0.08, -0.01, 0.06], "600 K": [-0.35, -0.23, -0.11, 0.01], "900 K": [-0.59, -0.42, -0.24, -0.05]}, "conductivity_mass_in_electron_masses": {"300 K": [3.5, 3.5, 3.7, 5.3], "600 K": [6.4, 6.5, 6.6, 7.5], "900 K": [8.9, 8.9, 9.0, 9.6]}, "seebeck_mass_in_electron_masses": {"300 K": [4.0, 4.0, 4.1, 4.6], "600 K": [4.9, 4.9, 5.0, 5.1], "900 K": [5.1, 5.1, 5.1, 5.1]}, "highest_power_factor_over_relaxation_time_1e10_W_per_m_K2_s": {"300 K": 8.6, "600 K": 16, "900 K": 19}, "doping_at_that_power_factor_per_cm3": {"300 K": 5e+20, "600 K": 1e+21, "900 K": 1e+21}, "seebeck_coefficient_at_that_power_factor_microvolt_per_K": {"300 K": 165, "600 K": 208, "900 K": 256}, "gap_of_these_bands_eV": 5.14}, "structure": {"cell": {"a": 11.226, "b": 8.861, "c": 5.272, "beta": 115.09}, "sites": [["La", "2a", 0, 0, 0], ["La", "2b", 0, 0.3877, 0.5], ["Ti", "4c", 0.2365, 0.6112, 0.2022], ["Ta", "4c", 0.2336, 0.7755, 0.6989], ["O", "4c", 0.1405, 0.1536, 0.4007], ["O", "4c", 0.1411, 0.2347, 0.8997], ["O", "4c", 0.1418, 0.6124, 0.7944], ["O", "4c", 0.1413, 0.7723, 0.2887], ["O", "4c", 0.1412, 0.9398, 0.7733], ["O", "4c", 0.146, 0.4515, 0.2789]], "relaxed_in": "r²SCAN", "starting_structure": "a calculated one from the Materials Project"}, "ground_state": {"method": "r²SCAN", "program": "dft", "energy_above_hull_meV_per_atom": 16, "magnetic_order": "none"}, "notes_on_the_results": {"notes": ["The bands are r²SCAN's, corrected by a fit to HSE06's own levels at 38 k-points. Near the edges the fit misses a point that is left out of it by about 4 meV, on average.", "The bands have a gap of 5.14 eV, against a gap of 3.92 eV in r²SCAN with spin–orbit coupling. HSE06 places f bands only roughly, so these results would be unreliable if the narrow f bands of La lay near a band edge, which this calculation doesn't tell.", "Within 0.3 eV of their top, the valence bands have maxima at a point near k = (0, 0.6, 0) (2 valleys, in one spin–orbit branch), at a point near k = (0, 0.63, 0) (2 valleys, in one spin–orbit branch, 0.02 eV lower), at Γ (one valley, in one spin–orbit branch, 0.06 eV lower), at a point near k = (0.17, 0, −0.02) (2 valleys, in one spin–orbit branch, 0.12 eV lower) and further off at other points. Here k is in the reciprocal axes of the conventional cell. Valleys with a barrier of under 15 meV between them count as one. Where the coupling parts the spins, a valley that is named for a point may lie beside it.", "The highest power factor is sought among the dopings of 10¹⁷ to 10²¹ per cm³ that give the coefficient the carriers' own sign, and leave the Fermi level within 0.5 eV of the gap. At 600 and 900 K it is still rising at one of those limits.", "The remaining notes are on the crystal's structure and ground state.", "The crystal lies 16 meV per atom above another structure of this formula, one from the Materials Project in space group Pna2_1."]}, "run_times": {"this_property": ["r²SCAN+SOC single point with band energies, 4 runs (18 atoms, 36 k-points): from 29 s (bands at 8 k-points) to 60 s (bands at 54 k-points) on 16 vCPUs (Intel Xeon), summing to 3.1 min.", "Gaussian-process model of a hybrid's correction to the bands, 3 runs: 1 to 4 s each on 4 vCPUs (Intel Xeon), summing to 7 s.", "HSE06+SOC single point with band energies, 2 runs (18 atoms, 18 k-points, light settings): 3.1 min (bands at 12 k-points) and 4.5 min (bands at 18 k-points) on 16 vCPUs (Intel Xeon).", "BoltzTraP2, band interpolation and Boltzmann transport (18 atoms, 40 bands, 118 irreducible k-points): 11 s on 4 vCPUs (Intel Xeon).", "BoltzTraP2, band interpolation and search for valleys (18 atoms, 40 bands, 118 irreducible k-points): 3 s on 4 vCPUs (Intel Xeon).", "Together these used 2.9 vCPU-hours."]}}